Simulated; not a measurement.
{"formula": "PbI2", "space_group": "P6_3mc", "property": "one free layer's structure and bands, and the energy to peel it off the crystal", "method": {"name": "r²SCAN+rVV10, with HSE06 for the gap that is marked so", "program": "dft", "known_error": "In our tests its exfoliation energies lay within the wide scatter of measurements for three crystals and 35% under the one measurement for a fourth, the gaps of 11 monolayers were on average a fifth narrower than tunnelling spectra give on a substrate (which itself narrows them), and the ionisation energies of three dichalcogenides were within 0.15 eV of the usual values on a substrate, so that with the narrow gaps their affinities came out 0.4 to 0.6 eV too large, while wide-gap BN's ionisation energy was 1.5 eV too small. Those tests were all without HSE06."}, "notes": ["The layer's other figures leave out spin–orbit coupling.", "The shortest contact between the crystal's layers is I–I.", "The layer was relaxed with about 14 Å of vacuum between its images, keeping its symmetry, and wasn't tested for distortions or unstable vibrations. Its cell is converged to about 0.3% by its stress, with any steps made between relaxations in fixed cells.", "The space group and the ground state are the bulk crystal's, as are the sizes of the errors in the later notes, though their warnings about the method hold for the layer too.", "The remaining notes are on the crystal's structure and ground state.", "Without spin–orbit coupling, the gap in r²SCAN+rVV10 of a halide of Tl or Pb is typically about 10% too narrow.", "With spin–orbit coupling a gap in r²SCAN+rVV10 is usually too narrow, so it needn't be nearer the real one than the gap without."], "caution": "Some of these results are doubtful; see the notes after them.", "values": {"exfoliation_energy_meV_per_Å2": 11.4, "exfoliation_energy_meV_per_atom": 68, "layer_band_gap_eV": 2.95, "layer_gap_is_direct": false, "layer_least_direct_gap_eV": 3.29, "layer_valence_top_at": "a point 0.3 of the way from Γ to K", "layer_conduction_bottom_at": "Γ", "layer_band_gap_hse06_eV": 3.3, "layer_band_gap_with_spin_orbit_eV": 2.12, "layer_ionisation_energy_eV": 6.62, "layer_electron_affinity_eV": 3.67, "layer_magnetic_order": "none", "layer_thickness_between_outermost_nuclei_Å": 3.77, "layer_strain_when_freed_percent": 0.0, "layer_spacing_in_the_crystal_Å": 7.06, "shortest_contact_between_layers_Å": 4.21}, "structure": {"free_layer": {"layer_group_in_its_standard_setting": "p-3m1", "cell": {"a": 4.561, "b": 4.561, "gamma": 120.0}, "columns": ["element", "x", "y", "height_Å"], "atoms": [["Pb", 0.0, 0.0, 0.0], ["I", 0.6667, 0.3333, -1.886], ["I", 0.3333, 0.6667, 1.886]], "relaxed_in": "r²SCAN+rVV10"}, "bulk_crystal": {"cell": {"a": 4.561, "c": 28.228}, "sites": [["Pb", "2b", "1/3", "2/3", 0], ["Pb", "2b", "1/3", "2/3", 0.2498], ["I", "2a", 0, 0, 0.0667], ["I", "2a", 0, 0, 0.3164], ["I", "2b", "1/3", "2/3", 0.4334], ["I", "2b", "1/3", "2/3", 0.6831]], "relaxed_in": "r²SCAN+rVV10", "starting_structure": "a calculated one from the Materials Project"}}, "ground_state": {"method": "r²SCAN+rVV10", "program": "dft", "energy_above_hull_meV_per_atom": 0, "magnetic_order": "none"}, "notes_on_the_results": {"notes": ["Where the edges lie is less sure than the gap, since other valleys may come close.", "In HSE06, by the DFT code, at the same positions and without spin–orbit coupling, the layer's gap is 3.30 eV, indirect by 0.35 eV. The crystal's gap in HSE06 is 2.94 eV.", "In the DFT code's r²SCAN+rVV10, the layer's gap is 2.12 eV with spin–orbit coupling and 2.95 eV without."]}, "run_times": {"this_property": ["r²SCAN+rVV10 single point, 9 runs: from 9 s (3 atoms, 25 k-points, cell with vacuum) to 26 s (12 atoms, 25 k-points) on 4 vCPUs, summing to 2.2 min.", "r²SCAN+rVV10 relaxation in a fixed cell, 4 runs (3 atoms, 25 k-points, cell with vacuum): from 8 s (4 steps) to 13 s (3 steps) on 4 vCPUs (Intel Xeon), summing to 42 s.", "r²SCAN+rVV10 single point with band energies, 10 runs (3 atoms, 25 k-points, cell with vacuum): from 6 s (bands at 12 k-points) to 21 s (bands at 39 k-points) on 4 vCPUs, summing to 1.8 min.", "HSE06 single point with band energies, 2 runs: 9 s (3 atoms, 36 k-points, bands at 3 k-points, cell with vacuum) and 19 s (12 atoms, 25 k-points, bands at 1 k-point) on 16 vCPUs (AMD EPYC).", "r²SCAN+rVV10+SOC single point with band energies (3 atoms, 36 k-points, bands at 12 k-points, cell with vacuum): 28 s on 4 vCPUs (Intel Xeon).", "r²SCAN+rVV10+SOC single point with band energies (3 atoms, 36 k-points, with a search for the band edges over many further k-points, cell with vacuum): 7 s on 16 vCPUs (AMD EPYC).", "Together these used 30 vCPU-minutes."]}}